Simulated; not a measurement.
{"formula": "LiInGeO4", "space_group": "Pnma", "property": "spin–orbit splittings at the band edges", "method": {"name": "r²SCAN with spin–orbit coupling", "program": "dft", "known_error": "In our tests on 11 semiconductors with no atom heavier than tellurium, r²SCAN's split-off energies were typically 5% under the measured ones (in Carrier and Wei, arXiv:cond-mat/0403409), while its gaps are usually too narrow, and its spin splittings have had only one test against measurement (Sakano et al., arXiv:1205.3005)."}, "notes": ["The bands, and so the gap, were made self-consistent with spin–orbit coupling, with no atom moved.", "The crystal has an inversion, which with time reversal keeps every level twofold, so no band's spins are split.", "The remaining notes are on the crystal's structure and ground state.", "The gap in r²SCAN is typically 20 to 30% too narrow, by our tests."], "values": {"r²SCAN_gap_without_the_coupling_eV": 3.17, "r²SCAN_gap_with_the_coupling_eV": 3.17, "valence_top_at": "Γ", "conduction_bottom_at": "Γ", "valence_spin_splitting_meV": 0, "valence_spin_splitting_coefficient_α_eV_Å": 0, "conduction_spin_splitting_meV": 0, "conduction_spin_splitting_coefficient_α_eV_Å": 0}, "structure": {"cell": {"a": 10.738, "b": 6.088, "c": 4.999}, "sites": [["Li", "4a", 0, 0, 0], ["In", "4c", 0.2282, 0.25, 0.4912], ["Ge", "4c", 0.4135, 0.25, 0.9395], ["O", "4c", 0.0599, 0.25, 0.712], ["O", "4c", 0.4064, 0.25, 0.2847], ["O", "8d", 0.166, 0.5317, 0.2721]], "relaxed_in": "r²SCAN", "starting_structure": "a calculated one from the Materials Project"}, "ground_state": {"method": "r²SCAN", "program": "dft", "energy_above_hull_meV_per_atom": 0, "magnetic_order": "none"}, "notes_on_the_results": {"notes": ["Without the coupling, neither edge is a threefold level that lies clear of the other bands, so no split-off energy is given."]}, "run_times": {"this_property": ["r²SCAN+SOC single point with band energies (28 atoms, 36 k-points, with a search for the band edges over many further k-points): 20 s on 16 vCPUs (AMD EPYC)."]}}